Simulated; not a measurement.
{"formula": "SnTaS2", "space_group": "P6_3/mmc", "property": "surface energy and work function", "of": {"face": "(0 0 0 1)", "terminations": ["S, with Ta at 1.55 Å beneath it as cut", "Sn, with S at 2.83 Å beneath it as cut"]}, "method": {"name": "r²SCAN on a slab", "program": "dft", "known_error": "In our r²SCAN tests, work functions were 0.2 eV too low on average and up to 0.7 (37 faces of 16 crystals), and five elements' mean surface energies within 21% of measurement; compounds' are untested."}, "notes": ["The surface stress is rough: in our test on one face of a metal, it went from 0.8 to 1.9 N/m with the mesh and the thickness.", "The cut breaks 10.4 Sn–S (2.83 Å) bonds per nm², for the two new faces together.", "The slab's two sides differ, so its energy and stress are their means, and any pair of numbers is in the order of the terminations.", "The slab is bare and stoichiometric. A learned potential (PET-OMat) chose its cut and starting positions, from which r²SCAN relaxed it, with its middle held. A reconstruction may have been missed, and no other thickness was tried.", "The values leave out spin–orbit coupling."], "caution": "Some of these results are doubtful; see the notes after them.", "structure": {"cell": {"a": 3.328, "c": 17.516}, "sites": [["Sn", "2a", 0, 0, 0], ["Ta", "2c", "1/3", "2/3", 0.25], ["S", "4e", 0, 0, 0.1615]], "relaxed_in": "r²SCAN", "starting_structure": "a measured one from the Crystallography Open Database", "slab": {"atoms": 8, "thickness_A": 17.5, "surface_cell": {"a": 3.33, "b": 3.33, "gamma": 120.0}}}, "values": {"mean_surface_energy_J_per_m2": 0.4, "work_function_eV": [5.86, 3.25], "mean_tensile_surface_stress_averaged_over_directions_N_per_m": -0.6, "outer_atoms_move_out_from_slab_middle_A": [{"S": -0.04}, {"Sn": -0.2}]}, "ground_state": {"method": "r²SCAN", "program": "dft", "energy_above_hull_meV_per_atom": 2, "magnetic_order": "none"}, "notes_on_the_results": {"notes": ["The atoms of so soft a crystal can stay where the learned potential left them, with forces under the limit, so the outer atoms' moves are unsure.", "The remaining notes are on the crystal's structure and ground state.", "Spin–orbit coupling takes the ground state's density of states at the Fermi level from 0.25 to 0.31 per eV per atom."]}, "run_times": {"this_property": ["The learned potential PET-OMat, first guess at the structure, which DFT may not use (8 atoms): 6 s on 4 vCPUs (Intel Xeon).", "The learned potential PET-OMat, screening and relaxations of candidate slabs, 3 runs (at most 112 atoms): from 66 s (1 face) to 6.0 min (13 faces) on 16 vCPUs (AMD EPYC), summing to 8.7 min.", "r²SCAN relaxation in a fixed cell (8 atoms, 121 k-points, cell with vacuum, 4 steps): 16 s on 4 vCPUs (AMD EPYC).", "r²SCAN relaxation in a fixed cell, 4 runs (cell with vacuum): from 46 s (32 atoms, 33 k-points, 6 steps) to 9.1 min (64 atoms, 18 k-points, 18 steps) on 16 vCPUs (AMD EPYC), summing to 14 min.", "r²SCAN single point, 4 runs (8 atoms): from 20 s (1,156 k-points) to 1.9 min (1,564 k-points) on 4 vCPUs (AMD EPYC), summing to 4.4 min.", "r²SCAN single point, 6 runs: from 46 s (16 atoms, 828 k-points) to 3.9 min (64 atoms, 36 k-points, cell with vacuum) on 16 vCPUs (AMD EPYC), summing to 11 min.", "Together these used 9.2 vCPU-hours.", "These runs were for 5 cuts of its faces together."]}}